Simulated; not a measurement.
{"formula": "Tl2HgPuSe4", "space_group": "P2/m", "property": "effective masses", "method": {"name": "r²SCAN+rVV10 without spin–orbit coupling or phonons, as the bare bands' conductivity masses, averaged over each edge's carriers at 300 K", "program": "The DFT code and BoltzTraP2 26.3.1", "known_error": "We have no test on magnets or on bands as narrow as its electrons', whose masses depend strongly on the functional, and whose real carriers often hop as small polarons."}, "notes": ["A carrier's mass is the harmonic mean over directions.", "The distance to the next band is the least at one k-point, among the states within 0.1 eV of the edge.", "The moments are held in their order, which a real crystal may have lost at 300 K. Another order, even of nearly the same energy, can halve or double a heavy mass.", "In reality an actinide's 5f bands are much changed by spin–orbit coupling and by correlation, which are left out, so the figures for any edge that is made of them are only a rough guide.", "The remaining notes are on the crystal's structure and ground state.", "A partly filled 5f shell has several states in r²SCAN, and a calculation can end in one that is up to 0.1 eV per atom above the lowest, with another gap and another ranking of the magnetic orders.", "r²SCAN puts the filled 5f levels of plutonium too high and the empty ones too low, so the real gap may be much wider than r²SCAN's.", "With spin–orbit coupling a gap in r²SCAN+rVV10 is usually too narrow, so it needn't be nearer the real one than the gap without.", "r²SCAN+rVV10 can choose the wrong magnetic order, or give one to a crystal that really has none."], "caution": "Some of these results are doubtful; see the notes after them.", "values": {"electron_mass_mₑ": 8.3, "electron_masses_by_direction_mₑ": {"at 7° from c": 3.9, "at 7° from the normal to the bc plane": 17, "along b": 24}, "electron_density_of_states_mass_mₑ": 13, "effective_density_of_conduction_states_at_300_K_per_cm3": 1.1e+21, "distance_to_the_next_conduction_band_of_its_spin_eV": 0.0, "hole_mass_mₑ": 0.54, "hole_masses_by_direction_mₑ": {"at 5° from [101]": 0.3, "along b": 0.49, "at 12° from [10−1]": 4.7}, "hole_density_of_states_mass_mₑ": 1.4, "effective_density_of_valence_states_at_300_K_per_cm3": 4.1e+19, "distance_to_the_next_valence_band_of_its_spin_eV": 0.13}, "structure": {"cell": {"a": 7.101, "b": 4.151, "c": 8.037, "beta": 109.32}, "sites": [["Tl", "1a", 0, 0, 0], ["Tl", "1e", 0.5, 0.5, 0], ["Hg", "1f", 0, 0.5, 0.5], ["Pu", "1g", 0.5, 0, 0.5], ["Se", "2m", 0.2376, 0, 0.7045], ["Se", "2n", 0.2779, 0.5, 0.2815]], "relaxed_in": "r²SCAN+rVV10", "starting_structure": "a calculated one from the Alexandria database"}, "ground_state": {"method": "r²SCAN+rVV10", "program": "dft", "energy_above_hull_meV_per_atom": 59, "magnetic_order": "antiferromagnetic"}, "notes_on_the_results": {"notes": ["Spin–orbit coupling, which is left out, takes much of r²SCAN+rVV10's gap, so the real masses may be far from these, and even several times lighter.", "HSE06 leaves no gap, so the real crystal may be a semimetal without these band edges.", "The magnetic cell is twice as large as the crystal's primitive cell. That folds the bands, so the next band can be the same one, brought from another wavevector.", "The remaining notes are on the crystal's structure and ground state.", "The ground state's moments on plutonium are the spins alone, without the orbital moments that spin–orbit coupling brings. The real moments on plutonium, and their order, may be quite different, or they may vanish.", "Against the structure on which the magnetic orders were first compared, the lowest one's relaxation strains the crystal by up to 1.8%."]}, "run_times": {"this_property": ["r²SCAN+rVV10 single point with band energies, 7 runs (16 atoms, 220 k-points, spin-polarised): from 2.6 min (bands at 1 k-point) to 8.6 min (bands at 320 k-points) on 16 vCPUs, summing to 34 min.", "BoltzTraP2, band interpolation and Boltzmann transport (16 atoms, 14 bands, 785 irreducible k-points): 43 s on 4 vCPUs (AMD EPYC).", "Together these used 9.2 vCPU-hours."]}}